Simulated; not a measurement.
{"material": "amorphous In₆₆Sn₃₄ oxide", "family": "amorphous oxide semiconductors", "design": {"base": "In", "second": "Sn", "second_percent": 34, "third": null, "third_percent": 0, "fourth": null, "fourth_percent": 0}, "nominal_atomic_percent": {"In": 24.72, "O": 62.55, "Sn": 12.73}, "method": "One cell of this glass, which learned potentials quenched from the melt and DFT then relaxed. One cell's values scatter about the glass's. Springs kept the hot anions from pairing. So fast a quench leaves more disorder than a real glass has, and the composition may really crystallise or unmix. VASP then calculated the cells in r²SCAN+rVV10 at one k-point, without spin. A cell counts as relaxed if no force is over 0.15 eV/Å. A learned potential proposes how the ions follow a strain or a field, and directions in which it slides are pinned. That can leave one cell's modulus a fifth too high. The moduli are Voigt's averages, an upper bound. Neighbours are counted within 1.32 times the cation's usual distance to its three nearest anions, and their means are over the cations. The mean bond length averages each kind of bond's median. The formation energy is from the elements' crystals and molecules, whose runs had their own cutoff and k-meshes, with no correction. The electrons' responses are plain r²SCAN's. The spectrum is of independent electrons on a finer mesh, with the empty bands raised by HSE06's shift. Tauc's line is fitted where α is 30,000 to 200,000 per cm, and no gap is given where it ends well below the cells' lowest transitions. The index is at 633 nm, from ε∞ in a finite field, with that spectrum's dispersion.", "check_against_measurements": {"summary": "Against measurements on dense films and bulk glasses of oxides and oxynitrides, this method's mean error, and its root-mean-square error in a change, were: density 1% low and 5% (45 cases); Young's modulus 18% low and 21% (29 cases); index 1% high and 3% (34 cases); dielectric constant κ 3% low and 37% (76 cases); Tauc gap 13% low and 23% (31 cases, and 1 with no value). Over amorphous materials of all sorts, they were 1% high and 2% for 50 bond lengths, and 1% high and 13% for 53 coordination numbers. No formation energy or thermal conductivity was compared.", "properties": {"density": {"bar": "met", "least_change_taken_as_resolved": "12%"}, "Young's modulus": {"bar": "missed, with an error in a change of 21% (23% among films), against a bar of 11% and 64% for predicting no change", "least_change_taken_as_resolved": "26%"}, "refractive index": {"bar": "missed, with an error in a change of 4.1% among films, against a bar of 3.5% and 19% for predicting no change", "least_change_taken_as_resolved": "7%"}, "dielectric constant κ": {"bar": "missed, with an error in a change of 37% (45% among films), against a bar of 15% and 90% for predicting no change", "least_change_taken_as_resolved": "57%"}, "mean bond length": {"bar": "missed, with an error in a change of 2.7% among films, against a bar of 2% and 22% for predicting no change", "least_change_taken_as_resolved": "4%"}, "mean coordination number": {"bar": "missed, with an error in a change of 13% (15% among films), against a bar of 10% and 69% for predicting no change", "least_change_taken_as_resolved": "17%"}}}, "atoms_in_the_cell": {"In": 24, "O": 60, "Sn": 12}, "density_g_per_cm3": 6.614, "youngs_modulus_gpa": 101.076, "mean_coordination": 5.722, "mean_bond_length_angstrom": 2.123, "formation_energy_ev_per_atom": -1.771, "bulk_modulus_gpa": 106.738, "shear_modulus_gpa": 37.654, "failures": [], "structure_from_the_learned_potential": {"cubic_cell_side_angstrom": 10.9, "positions_angstrom": {"In": [[9.624, 4.885, 5.609], [8.446, 0.53, 1.167], [6.202, 8.935, 1.713], [9.869, 5.521, 9.318], [6.238, 2.899, 0.959], [1.249, 2.815, 0.364], [9.764, 2.341, 3.394], [0.748, 10.455, 1.441], [9.381, 9.028, 3.372], [4.932, 10.774, 6.786], [1.694, 0.638, 8.908], [4.204, 4.147, 5.321], [1.793, 4.324, 2.936], [9.3, 8.406, 10.294], [1.594, 6.203, 5.634], [7.454, 8.225, 6.582], [5.507, 8.289, 9.36], [1.851, 7.941, 8.401], [9.861, 5.656, 2.38], [9.537, 1.91, 6.588], [6.849, 4.957, 7.344], [3.93, 7.169, 3.25], [3.707, 10.608, 0.585], [1.794, 1.866, 5.783]], "O": [[7.289, 1.584, 10.615], [5.179, 6.182, 5.102], [0.757, 9.763, 8.514], [0.275, 3.998, 9.79], [8.98, 0.336, 7.737], [4.385, 9.835, 2.543], [2.256, 3.988, 6.307], [5.615, 9.039, 5.709], [8.384, 1.505, 4.844], [6.091, 3.899, 4.342], [0.746, 8.176, 6.392], [10.822, 2.802, 5.152], [0.184, 5.602, 4.322], [7.734, 9.993, 2.496], [5.912, 7.178, 2.755], [2.868, 3.896, 1.122], [5.256, 6.396, 10.322], [3.444, 1.199, 10.017], [10.497, 8.615, 1.125], [3.013, 2.622, 4.132], [0.675, 2.119, 7.705], [6.624, 4.846, 1.67], [8.592, 3.72, 6.997], [2.981, 5.446, 4.093], [0.847, 5.917, 1.696], [7.305, 7.922, 10.869], [7.88, 2.255, 2.282], [9.013, 8.251, 8.112], [5.458, 9.797, 10.808], [3.308, 1.299, 7.385], [2.858, 0.025, 5.055], [3.287, 6.849, 1.34], [5.965, 1.322, 8.084], [7.796, 5.323, 9.164], [9.118, 5.859, 0.415], [0.154, 3.36, 2.111], [2.098, 9.294, 0.197], [8.541, 7.086, 3.141], [3.825, 8.94, 7.967], [8.99, 9.143, 5.478], [2.423, 6.525, 9.89], [2.975, 8.04, 4.899], [2.923, 3.829, 9.231], [6.566, 9.671, 8.12], [7.817, 6.139, 5.765], [0.324, 0.007, 5.915], [5.985, 6.996, 7.67], [0.623, 9.144, 3.345], [2.91, 6.492, 7.188], [5.304, 1.016, 4.965], [5.104, 3.858, 7.239], [8.697, 4.436, 3.693], [5.344, 1.699, 2.4], [0.108, 7.294, 9.727], [0.051, 5.423, 7.366], [10.087, 0.462, 2.449], [2.45, 0.781, 1.97], [0.606, 0.984, 10.693], [8.743, 10.369, 10.323], [5.207, 3.71, 10.271]], "Sn": [[4.452, 2.534, 8.714], [7.422, 0.306, 9.061], [1.518, 9.479, 5.026], [4.439, 7.565, 6.418], [3.693, 5.226, 10.744], [3.856, 0.787, 3.454], [7.122, 5.925, 0.078], [1.391, 7.422, 0.569], [1.331, 4.024, 8.073], [6.711, 2.026, 3.972], [10.152, 9.595, 7.116], [6.999, 5.757, 3.802]]}}, "structure_relaxed_by_dft": {"cubic_cell_side_angstrom": 10.887, "positions_angstrom": {"In": [[9.617, 4.884, 5.605], [8.451, 0.541, 1.154], [6.208, 8.915, 1.716], [9.852, 5.507, 9.306], [6.233, 2.889, 0.965], [1.23, 2.812, 0.372], [9.75, 2.346, 3.396], [0.74, 10.442, 1.426], [9.372, 9.004, 3.358], [4.916, 10.754, 6.776], [1.7, 0.638, 8.894], [4.201, 4.155, 5.305], [1.805, 4.327, 2.936], [9.288, 8.394, 10.284], [1.594, 6.202, 5.623], [7.448, 8.209, 6.572], [5.495, 8.282, 9.354], [1.846, 7.935, 8.395], [9.848, 5.638, 2.379], [9.537, 1.915, 6.596], [6.835, 4.954, 7.332], [3.901, 7.233, 3.226], [3.709, 10.597, 0.583], [1.795, 1.876, 5.773]], "O": [[7.294, 1.605, 10.583], [5.193, 6.156, 5.127], [0.753, 9.757, 8.501], [0.285, 4.003, 9.786], [8.964, 0.33, 7.727], [4.37, 9.79, 2.556], [2.255, 3.995, 6.288], [5.611, 9.027, 5.696], [8.377, 1.499, 4.858], [6.083, 3.881, 4.328], [0.74, 8.166, 6.389], [10.812, 2.814, 5.148], [0.18, 5.611, 4.31], [7.732, 9.99, 2.488], [5.89, 7.165, 2.76], [2.866, 3.888, 1.123], [5.244, 6.393, 10.317], [3.458, 1.193, 10.0], [10.479, 8.603, 1.138], [3.007, 2.623, 4.113], [0.675, 2.129, 7.702], [6.602, 4.84, 1.674], [8.579, 3.717, 6.997], [2.989, 5.476, 4.078], [0.846, 5.908, 1.691], [7.297, 7.903, 10.866], [7.87, 2.248, 2.281], [9.004, 8.225, 8.099], [5.467, 9.797, 10.801], [3.3, 1.3, 7.369], [2.854, 0.026, 5.052], [3.278, 6.843, 1.328], [5.955, 1.316, 8.068], [7.78, 5.304, 9.15], [9.104, 5.827, 0.419], [0.153, 3.364, 2.116], [2.102, 9.281, 0.181], [8.519, 7.074, 3.13], [3.81, 8.943, 7.951], [8.983, 9.127, 5.462], [2.412, 6.495, 9.864], [2.973, 8.045, 4.909], [2.931, 3.829, 9.21], [6.559, 9.654, 8.117], [7.822, 6.138, 5.761], [0.321, 0.015, 5.911], [5.975, 6.987, 7.673], [0.636, 9.131, 3.341], [2.905, 6.482, 7.187], [5.295, 1.004, 4.963], [5.098, 3.846, 7.221], [8.679, 4.425, 3.697], [5.337, 1.668, 2.389], [0.104, 7.284, 9.717], [0.049, 5.429, 7.357], [10.084, 0.474, 2.45], [2.443, 0.769, 1.968], [0.596, 0.982, 10.672], [8.729, 10.351, 10.311], [5.21, 3.706, 10.259]], "Sn": [[4.456, 2.534, 8.697], [7.41, 0.308, 9.049], [1.512, 9.474, 5.03], [4.437, 7.55, 6.416], [3.688, 5.21, 10.726], [3.846, 0.782, 3.45], [7.11, 5.903, 0.076], [1.386, 7.406, 0.562], [1.337, 4.034, 8.061], [6.706, 2.005, 3.974], [10.133, 9.58, 7.11], [6.984, 5.752, 3.805]]}}, "run_times": ["melt and quench on the learned potential PET-MAD-S 1.6, 6 runs (96 to 104 atoms): 5,874 to 13,411 s each on 4 vCPUs (Intel Xeon).", "r²SCAN+rVV10 relaxation in VASP, 6 runs (96 to 104 atoms): 493 to 1,418 s each on 16 vCPUs (AMD EPYC, Intel Xeon).", "r²SCAN response to a field in VASP, 4 runs (96 to 104 atoms): 1,065 to 3,998 s each on 16 vCPUs (AMD EPYC, Intel Xeon).", "r²SCAN+rVV10 force constants in VASP, 4 runs (96 to 104 atoms): 883 to 1,338 s each on 16 vCPUs (AMD EPYC, Intel Xeon).", "r²SCAN+rVV10 elastic constants in VASP, 6 runs (96 to 104 atoms): 1,521 to 2,389 s each on 16 vCPUs (AMD EPYC, Intel Xeon).", "HSE06 levels in VASP, 4 runs (96 to 104 atoms): 200 to 479 s each on 16 vCPUs (AMD EPYC, Intel Xeon).", "r²SCAN optical spectrum in VASP, 4 runs (96 to 104 atoms): 1,059 to 2,260 s each on 16 vCPUs (AMD EPYC, Intel Xeon)."]}